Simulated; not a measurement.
{"formula": "LiF", "space_group": "Fm-3m", "property": "phonon spectrum", "method": {"name": "harmonic phonons by finite displacements in r²SCAN", "program": "Our DFT code for the forces and phonopy 4.13 for the interpolation, with our own scripts for the force constants and sums", "known_error": "In our tests of r²SCAN on insulators without moments, the highest optical frequency at Γ, without any longitudinal shift, was typically 1.3% from the measured one (91 crystals) and the entropy at 298 K 1.2% (62), with nine in ten within about 6 and 4%, but one soft polar mode was 30% too low."}, "notes": ["The force constants are from frozen waves at 29 distinct wavevectors, on a superlattice that is at least 22 Å across.", "The LO–TO splitting is from Born charges and ε∞ found by perturbation theory in our DFT code with r²SCAN.", "The optical frequencies at Γ are without the shift of the longitudinal modes.", "The sums over the modes are given whether or not the crystal survives to each temperature, and leave out anharmonicity and thermal expansion.", "An instability between the calculated wavevectors could be missed, as could a weak one to a uniform strain.", "The Debye temperature is that of a Debye spectrum with the same mean frequency, and can lie far from the usual one, which rests on the sound waves.", "The dispersion's lines are in the reciprocal axes of the conventional cell, and run from Γ up to the wave that doubles the primitive cell. At ζ = 0 the longitudinal modes have their shift for that direction.", "The remaining notes are on the crystal's structure and ground state.", "The gap of a halide in r²SCAN is typically 25 to 35% too narrow, by our tests."], "caution": "The crystal's structure or ground state is in some doubt; see the notes after the results.", "structure": {"cell": {"a": 3.99}, "sites": [["Li", "4a", 0, 0, 0], ["F", "4b", 0.5, 0.5, 0.5]], "relaxed_in": "r²SCAN", "starting_structure": "a measured one from the Crystallography Open Database"}, "values": {"has_imaginary_modes": false, "highest_frequency_cm-1": 659, "optical_frequencies_at_gamma_cm-1": [319, 319, 319], "highest_longitudinal_frequency_at_gamma_cm-1": 659, "frequencies_at_zone_boundary_cm-1": {"L": [221, 221, 301, 301, 391, 613], "X": [253, 253, 355, 355, 362, 474]}, "dispersion_cm-1": {"(ζ, 0, 0)": {"ζ = 0": [0, 0, 0, 319, 319, 659], "ζ = 1/4": [101, 101, 145, 324, 324, 635], "ζ = 1/2": [183, 183, 265, 337, 337, 572], "ζ = 3/4": [236, 236, 340, 350, 350, 504], "ζ = 1": [253, 253, 355, 355, 362, 474]}, "(ζ, ζ, 0)": {"ζ = 0": [0, 0, 0, 319, 319, 659], "ζ = 1/4": [119, 146, 209, 312, 330, 636], "ζ = 1/2": [215, 276, 305, 328, 369, 557], "ζ = 3/4": [250, 318, 334, 344, 429, 439], "ζ = 1": [253, 253, 355, 355, 362, 474]}, "(ζ, ζ, ζ)": {"ζ = 0": [0, 0, 0, 319, 319, 659], "ζ = 1/8": [78, 78, 140, 318, 318, 655], "ζ = 1/4": [148, 148, 264, 315, 315, 641], "ζ = 3/8": [200, 200, 307, 307, 355, 623], "ζ = 1/2": [221, 221, 301, 301, 391, 613]}}, "density_of_states": {"bin_width_cm-1": 40, "percent_of_modes": [0, 0, 1, 2, 4, 11, 12, 16, 28, 9, 2, 3, 3, 3, 4, 3, 1]}, "mean_frequency_cm-1": 336, "mean_frequency_by_element_cm-1": {"Li": 391, "F": 281}, "debye_temperature_of_the_mean_frequency_K": 645, "widest_gap_cm-1": 0, "zero_point_energy_meV_per_atom": 62.5, "vibrational_free_energy_meV_per_atom": {"50 K": 62, "100 K": 62, "200 K": 56, "298 K": 42, "600 K": -38, "1000 K": -200}, "vibrational_entropy_J_per_K_mol_atoms": {"50 K": 0.2, "100 K": 2.3, "200 K": 9.9, "298 K": 17.1, "600 K": 32.5, "1000 K": 44.8}, "isochoric_heat_capacity_J_per_K_mol_atoms": {"50 K": 0.9, "100 K": 6.2, "200 K": 15.8, "298 K": 19.9, "600 K": 23.5, "1000 K": 24.4}, "isochoric_specific_heat_at_298_K_J_per_g_K": 1.54, "mean_on_site_force_constant_N_per_m": {"Li": 68, "F": 96}, "rms_displacement_along_one_axis_at_298_K_Å": {"Li": 0.107, "F": 0.087}, "rms_displacement_along_one_axis_at_0_K_Å": {"Li": 0.083, "F": 0.059}}, "measured": ["The measured heat capacity is 21 J/(K·mol of atoms), at 300 K (quoted by Nath et al., arXiv:1603.06924, 2016).", "The measured standard entropy is 17.85 J/(K·mol of atoms), at 298 K (quoted by the CRC Handbook of Chemistry and Physics, 2000).", "The measured highest infrared-active phonon that isn't an LO mode is 306 cm⁻¹, by far-infrared transmission, on a film (quoted by Fuller, thesis, 1965).", "A measured heat capacity is at constant pressure, and so tends to lie above one at constant volume. It also includes any share of the spins and of the conduction electrons.", "A measured entropy includes any share of the spins and of the conduction electrons, and what expansion adds, which a value at a fixed volume leaves out.", "A measured frequency includes anharmonicity, which a harmonic one leaves out, and a mode that the measurement doesn't see can lie higher.", "Measured: Debye temperature 722 K (single crystal).", "Measured: Debye temperature 734 K (from elastic constants, limit T to 0 K).", "Measured: Debye temperature 734 K (from elastic constants measured near 0 K).", "Measured: heat capacity 41.9 J/(mol K) (rock-salt, 298 K).", "Measured: heat capacity 41.9 J/(mol K) (298.15 K).", "Measured: heat capacity 41.6 J/(mol K), or 20.8 J/(K·mol of atoms) (298 K).", "Measured: highest zone-centre phonon 305.2 cm⁻¹.", "Measured: standard entropy 35.9 J/(mol K) (cubic, 298 K).", "Measured: standard entropy 35.65 J/(mol K) (298.15 K).", "Measured: zone-centre LO phonon 660 cm⁻¹ (NaCl structure, 298 K, IR reflectivity analysis).", "Measured: zone-centre LO phonon 659 cm⁻¹ (NaCl type).", "Measured: zone-centre LO phonon 662 cm⁻¹ (cubic)."], "ground_state": {"method": "r²SCAN", "program": "our DFT code", "energy_above_hull_meV_per_atom": 0, "magnetic_order": "none"}, "repeats": [{"of": "harmonic phonons", "report": ["VASP repeated the harmonic phonons with r²SCAN, on our DFT code's structure, at all its wavevectors. The Born charges and ε∞ are our DFT code's.", "Stability of the harmonic phonons in r²SCAN: no mode is imaginary at the wavevectors that were calculated, and the interpolation finds none between them, though it can miss a weak instability to a uniform strain.", "At Γ the optical modes are at 334 (×3) cm⁻¹. That is without the field of a longitudinal wave, with which the highest is 666 cm⁻¹. No mode elsewhere is higher.", "On the zone's boundary, where a wave doubles the cell, the lowest mode at each point is 226 cm⁻¹ at L and 255 cm⁻¹ at X. The softest has 100% of its kinetic energy on F, and moves the atoms mostly across the wavevector. F moves furthest.", "The spectrum has no gap wider than 6 cm⁻¹.", "The mean frequency is 344 cm⁻¹. By element it is 401 for Li and 287 for F. At 298 K the root-mean-square displacement along one axis is 0.105 Å for Li and 0.086 Å for F.", "The zero-point energy is 63.9 meV per atom, and the vibrational free energy, with it, is 44 meV per atom at 298 K, −34 at 600 K and −194 at 1000 K. At 298 K the entropy is 16.6 and the heat capacity at constant volume 19.7 J/(K·mol of atoms), which is 79% of 3R. These leave out anharmonicity and thermal expansion.", "For this check both codes moved the atoms by about 0.025 Å, and not the first run's 0.003, so our test by energy that the electrons kept their state is looser. VASP's energy at rest isn't tested, since the codes' energies can't be compared.", "VASP repeated the forces on our DFT code's structure."], "run_times": {"this_calculation": ["Our DFT code, r²SCAN single point, 48 runs: from 3 s (4 atoms, 256 k-points) to 9 s (16 atoms, 64 k-points) on 4 vCPUs (AMD EPYC), summing to 5.6 min.", "phonopy, phonon spectrum and thermal properties from given force constants (2 atoms): 3 s on 4 vCPUs (AMD EPYC)."]}}], "notes_on_the_results": {"notes": ["The zone's boundary is listed only where a wave doubles the cell. The softest mode there has 100% of its kinetic energy on F, and moves the atoms mostly across the wavevector. F moves furthest.", "The spectrum has no gap wider than 6 cm⁻¹.", "The remaining notes are on the crystal's structure and ground state.", "Learned potentials relaxed some other structures of this formula and put them higher, and DFT didn't calculate them, so one may still be lower."]}, "run_times": {"this_property": ["Our DFT code, r²SCAN single point, 49 runs: from 3 s (2 atoms, 8×8×8 k-mesh) to 10 s (16 atoms, 64 k-points) on 4 vCPUs (AMD EPYC), summing to 6.1 min.", "Our DFT code, r²SCAN DFPT permittivity and Born charges with their ground state (2 atoms, 8×8×8 k-mesh, further k-points of its own for the field's response): 8 s on 4 vCPUs (Intel Xeon).", "phonopy, phonon spectrum and thermal properties from given force constants (2 atoms): 2 s on 4 vCPUs (AMD EPYC).", "phonopy, phonon density of states from given force constants (2 atoms): 19 s on 4 vCPUs (AMD EPYC).", "phonopy, phonon dispersion from given force constants (2 atoms): 2 s on 4 vCPUs (AMD EPYC).", "Together these used 26 vCPU-minutes."]}}